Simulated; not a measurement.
{"property": "core-level binding energies and their shifts (XPS)", "surface": "α-cristobalite SiO₂(101) with 4.9 single silanols per nm²", "species": "Ga(NEt2)3 (tris(diethylamido)gallium), after a reaction on the surface. It has become C12H31GaN3 (with H from the slab, bonded to the surface's O). Within the slab 2 O–H bonds opened and 1 O–H bond formed.", "structure_from": "r²SCAN+rVV10 in our DFT code relaxed it, after a search with a learned potential. That search was for the whole adsorbate and met this product on the way, so other products may lie lower, and the barrier to it wasn't calculated. In that functional it lies at -2.74 eV from the clean slab and the free adsorbate.", "series": ["Core levels of the products of the adsorption of compounds of Ga on α-cristobalite SiO₂(101) with 4.9 single silanols per nm², changing the ligands", "Core levels of the products of the adsorption of Ga(NEt2)3 on the metals, nitrides and oxides that meet in selective deposition, changing the surface"], "slab": "The slab was cut from the bulk crystal, with two sheets of tetrahedra. Its lowest layers are held at the bulk's places, and their cut bonds are capped with H. Its top was annealed with the learned potential PET-MAD-S 1.6, and r²SCAN+rVV10 then chose among several forms. Here its cell has 64 O, 32 Si, 46 H, Ga, 12 C and 3 N in all, on 1.63 nm², which makes 0.61 of the added species per nm².", "definition": "A binding energy is the energy that takes one electron out of that atom's core shell, with the other electrons relaxed and the nuclei held, as in the main line of an X-ray photoelectron spectrum (XPS). It counts from the clean face's vacuum level, with the substrate's own lines held where they are on the clean face, as spectra are aligned in practice. A measured spectrum counts from the sample's Fermi level, and so lies several eV lower, so it's the distances between the lines here, the substrate's included, that compare with one. A shift is this line less the other, so that a positive one is a higher binding energy. Its initial-state part is the change in the depth of the shell's Kohn–Sham level without a hole, and its final-state part is the rest, which is negative where the hole is better screened. Satellites, multiplets and vibrations are left out.", "method": "Plane-wave PAW DFT in VASP 6.6.1, in r²SCAN, HSE06 and PBEsol, all on that one structure, with a cutoff of 450 eV, real-space projectors, Gaussian smearing of 0.05 eV, the Γ point, and the Coulomb kernel cut off across the vacuum. The PAW files are O, Si_GW, H, Ga_d, C and N_GW. Each energy is the difference of two self-consistent total energies, with and without the hole (ΔSCF). The hole is spherical and has no spin, and the rest of the core is frozen. The runs have no spin. The electron leaves the slab. Our own classical correction turns the thin slab, with a hole in every cell, into a thick solid with one hole. It treats the hole as a charge in a layered dielectric (after Komsa and Pasquarello, Phys. Rev. Lett. 110, 095505, 2013), whose permittivity is the slab's own answer to a field in r²SCAN. With a hole the bands' fillings are held, with few or no empty bands, so VASP's warnings of too few bands and of their order are expected. The energy is minimised until a step gains under 3 meV, or for at most 16 steps (twice, if those still gain over 30), in PBEsol from the ground state's orbitals, and then in each other functional from the last one's. That aims at the state which grows out of the ground state, though where the hole pulls an empty level down, electrons can drift into it. Charges are Bader's, from critic2, and count the hole's own. They're only a rough guide to a shift, since a hole makes its atom's basin swell, and the border between two atoms of one element moves easily. So a species' gain of Bader electrons overstates what the hole draws from the slab, most of all where its atom is bonded to the surface. A bond here is a distance within about 0.4 Å of the sum of two covalent radii.", "scale": "The calculation gives only differences, so each functional is made to match one measured line of each element, which no shift depends on: Ga 2p3/2 at 1116.4 eV from the Fermi level in gallium (as given by the X-Ray Data Booklet), with HSE06 made to match r²SCAN on GaMe3 gas instead; N 1s at 405.52 eV in NH3 gas (as given by Jana and Herbert, 2023); C 1s at 290.84 eV in CH4 gas (as given by Wang and Chong, 2025); O 1s at 539.9 eV in H2O gas (as given by Ozaki et al., 2016); Si 2p3/2 at 107.1 eV in SiH4 gas (our estimate from the 107.3 eV that Ozaki et al., 2016 give for Si 2p, which we take for the doublet's centre). ", "known_errors": "Our lab check was on OH, water and small molecules on oxides, half of them on TiO₂. r²SCAN missed 14 measured shifts between two lines of one element in one sample by 0.30 eV on average, or 11% of their mean size (HSE06 by 0.31 eV and PBEsol by 0.29 eV), and by 1.1 at most, and had the right sign in 14 of the 14 of 0.2 eV or more. It missed 4 distances between lines of unlike elements by 0.34 eV on average, or 0.16% (HSE06 by 0.26 eV and PBEsol by 0.53 eV), and by 0.5 at most. That met our own marks. It had no case like this one, with such a species on this sort of substrate, so these values' errors may be larger. The scale of Ga is set in a metallic crystal, and carries over to other materials less well. On such scales r²SCAN's binding energies of gases were off from measurements by -0.1 to +0.1 eV for Sn, -1.2 to -0.3 eV for Ti, -1.1 to -0.3 eV for Cr, +0.3 to +0.4 eV for Fe and +0.2 to +0.9 eV for Co (at most 0.3%), and no other element was tested. A distance between such a line and another element's has that error too, and shifts between like compounds should be surer. On the molecules by which we chose the PAW files, r²SCAN's shifts differed on average from those of all-electron PySCF, whose whole core relaxes, by 0.04 eV for Ga (2%; 4 molecules; 0.29 eV in the final-state part alone), 0.04 eV for N (1%; 8 molecules; 0.02 eV in the final-state part alone), 0.05 eV for C (1%; 10 molecules; 0.03 eV in the final-state part alone), 0.03 eV for O (2%; 8 molecules; 0.05 eV in the final-state part alone) and 0.18 eV for Si (7%; 6 molecules; 0.11 eV in the final-state part alone). In tests on a few insulators and semiconductors, a line moved by 0.03 eV on average and 0.16 at most with the holes twice as far apart, at the same coverage (21 holes, in PBEsol); by 0.03 eV on average and 0.10 at most with a thicker slab (9 holes, in PBEsol); by 0.01 eV on average and 0.08 at most with a finer k-mesh (15 holes, in PBEsol); by 0.03 eV on average and 0.13 at most with a cutoff of 600 eV and exact projectors (9 holes, in r²SCAN). Between our thin slabs of one compound, the distance of the substrate's own lines from each other varies by up to about 0.4 eV (0.7 in SrTiO₃). No shift of a surface species from a free molecule was checked against measurements, and such a one also has the error of the face's vacuum level. The lines are for this coverage, and include the field of the species in the other cells. In three PBEsol tests outside metals, a quarter of the coverage moved a line by 0.14 to 0.37 eV, or 14 to 27% of the species' change to the vacuum level. A line also depends on its structure: bonds 0.02 Å shorter moved one molecule's Hf 4f by 0.22 eV.", "substrate": {"about": "Its own lines are of a hole on one atom near the clean slab's middle, which is only 4 Å under its outermost atoms, moved by their initial-state shifts to the mean of that element's atoms there.", "binding_energy_eV": {"Si 2p3/2": {"r²SCAN": 108.64, "HSE06": 108.69, "PBEsol": 108.4}, "O 1s": {"r²SCAN": 537.97, "HSE06": 537.95, "PBEsol": 537.94}}, "electronic_permittivity_in_the_slab's_middle_in_r²SCAN": 2.2, "change_of_the_vacuum_level_from_the_clean_face's_in_r²SCAN_eV": -0.91}, "lines": [{"line": "Ga 2p3/2", "atom": "Ga1", "which_is": "Ga in C12H31GaN3, bonded to 3 N, and to O of the surface", "atoms_like_it_with_itself": 1, "bond_lengths_ang": {"N": [1.84, 1.91, 2.1], "surface O": [1.84]}, "height_over_the_clean_face's_outermost_heavy_atom_ang": 1.7, "binding_energy_eV": {"r²SCAN": 1122.92, "HSE06": 1123.02, "PBEsol": 1122.75}, "shifts": [{"from": "free Ga(NEt2)3's Ga bonded to 3 N", "eV": {"r²SCAN": 0.51, "HSE06": 0.51, "PBEsol": 0.47}, "initial-state_part_in_r²SCAN_eV": 0.79, "final-state_part_in_r²SCAN_eV": -0.28}], "in_r²SCAN": {"bader_charge_without_and_with_the_hole_e": [1.73, 2.07], "species'_gain_of_bader_electrons_with_the_hole": 0.16, "correction_for_the_hole's_images_already_included_eV": 2.26}}, {"line": "N 1s", "atom": "N2", "which_is": "N in C12H31GaN3, bonded to 2 C and Ga", "atoms_like_it_with_itself": 1, "bond_lengths_ang": {"C": [1.45, 1.46], "Ga": [1.84]}, "height_over_the_clean_face's_outermost_heavy_atom_ang": 2.6, "binding_energy_eV": {"r²SCAN": 403.09, "HSE06": 403.14, "PBEsol": 403.25}, "shifts": [{"from": "free Ga(NEt2)3's N bonded to 2 C and Ga", "eV": {"r²SCAN": -0.03, "HSE06": -0.02, "PBEsol": -0.06}, "initial-state_part_in_r²SCAN_eV": 0.41, "final-state_part_in_r²SCAN_eV": -0.44}], "in_r²SCAN": {"bader_charge_without_and_with_the_hole_e": [-1.31, -1.19], "species'_gain_of_bader_electrons_with_the_hole": 0.1, "correction_for_the_hole's_images_already_included_eV": 2.31}}, {"line": "N 1s", "atom": "N3", "which_is": "N in C12H31GaN3, bonded to 2 C and Ga", "atoms_like_it_with_itself": 1, "bond_lengths_ang": {"C": [1.47, 1.47], "Ga": [1.91]}, "hydrogen_bonds": ["accepted from O, 1.64 Å from the H"], "height_over_the_clean_face's_outermost_heavy_atom_ang": 1.9, "binding_energy_eV": {"r²SCAN": 403.66, "HSE06": 403.71, "PBEsol": 403.83}, "shifts": [{"from": "free Ga(NEt2)3's N bonded to 2 C and Ga", "eV": {"r²SCAN": 0.54, "HSE06": 0.55, "PBEsol": 0.52}, "initial-state_part_in_r²SCAN_eV": 1.15, "final-state_part_in_r²SCAN_eV": -0.61}], "in_r²SCAN": {"bader_charge_without_and_with_the_hole_e": [-1.24, -1.18], "species'_gain_of_bader_electrons_with_the_hole": 0.15, "correction_for_the_hole's_images_already_included_eV": 2.27}}, {"line": "C 1s", "atom": "C4", "which_is": "C in C12H31GaN3, bonded to 2 H, N and C", "atoms_like_it_with_itself": 4, "bond_lengths_ang": {"H": [1.09, 1.1], "N": [1.47], "C": [1.52]}, "height_over_the_clean_face's_outermost_heavy_atom_ang": 2.8, "binding_energy_eV": {"r²SCAN": 291.06, "HSE06": 291.1, "PBEsol": 291.05}, "shifts": [{"from": "free Ga(NEt2)3's C bonded to 2 H, N and C", "eV": {"r²SCAN": 0.17, "HSE06": 0.19, "PBEsol": 0.12}, "initial-state_part_in_r²SCAN_eV": 0.79, "final-state_part_in_r²SCAN_eV": -0.62}], "in_r²SCAN": {"bader_charge_without_and_with_the_hole_e": [0.35, -0.77], "species'_gain_of_bader_electrons_with_the_hole": 0.09, "range_of_the_like_atoms'_initial-state_shifts_from_this_one_eV": [-0.33, 0.06], "correction_for_the_hole's_images_already_included_eV": 2.32}}, {"line": "C 1s", "atom": "C5", "which_is": "C in C12H31GaN3, bonded to 2 H, N and C", "atoms_like_it_with_itself": 2, "bond_lengths_ang": {"H": [1.09, 1.09], "N": [1.49], "C": [1.51]}, "height_over_the_clean_face's_outermost_heavy_atom_ang": 2.5, "binding_energy_eV": {"r²SCAN": 291.77, "HSE06": 291.82, "PBEsol": 291.73}, "shifts": [{"from": "free Ga(NEt2)3's C bonded to 2 H, N and C", "eV": {"r²SCAN": 0.88, "HSE06": 0.91, "PBEsol": 0.81}, "initial-state_part_in_r²SCAN_eV": 1.38, "final-state_part_in_r²SCAN_eV": -0.5}], "in_r²SCAN": {"bader_charge_without_and_with_the_hole_e": [0.33, -0.76], "species'_gain_of_bader_electrons_with_the_hole": 0.07, "range_of_the_like_atoms'_initial-state_shifts_from_this_one_eV": [0.0, 0.12], "correction_for_the_hole's_images_already_included_eV": 2.29}}, {"line": "N 1s", "atom": "N6", "which_is": "N in C12H31GaN3, bonded to H, 2 C and Ga", "atoms_like_it_with_itself": 1, "bond_lengths_ang": {"H": [1.02], "C": [1.49, 1.49], "Ga": [2.1]}, "hydrogen_bonds": ["donated to O, 2.29 Å from the H"], "height_over_the_clean_face's_outermost_heavy_atom_ang": 2.0, "binding_energy_eV": {"r²SCAN": 405.84, "HSE06": 405.95, "PBEsol": 405.88}, "shifts": [{"from": "free Ga(NEt2)3's N bonded to 2 C and Ga", "eV": {"r²SCAN": 2.72, "HSE06": 2.78, "PBEsol": 2.57}, "initial-state_part_in_r²SCAN_eV": 2.94, "final-state_part_in_r²SCAN_eV": -0.22}], "in_r²SCAN": {"bader_charge_without_and_with_the_hole_e": [-1.17, -1.2], "species'_gain_of_bader_electrons_with_the_hole": 0.09, "correction_for_the_hole's_images_already_included_eV": 2.28}}, {"line": "C 1s", "atom": "C7", "which_is": "C in C12H31GaN3, bonded to 3 H and C", "atoms_like_it_with_itself": 5, "bond_lengths_ang": {"H": [1.09, 1.09, 1.09], "C": [1.53]}, "height_over_the_clean_face's_outermost_heavy_atom_ang": 4.8, "binding_energy_eV": {"r²SCAN": 290.35, "HSE06": 290.38, "PBEsol": 290.34}, "shifts": [{"from": "free Ga(NEt2)3's C bonded to 3 H and C", "eV": {"r²SCAN": 0.25, "HSE06": 0.25, "PBEsol": 0.22}, "initial-state_part_in_r²SCAN_eV": 0.72, "final-state_part_in_r²SCAN_eV": -0.47}], "in_r²SCAN": {"bader_charge_without_and_with_the_hole_e": [0.02, -1.12], "species'_gain_of_bader_electrons_with_the_hole": 0.08, "range_of_the_like_atoms'_initial-state_shifts_from_this_one_eV": [-0.39, 0.24], "correction_for_the_hole's_images_already_included_eV": 2.47}}, {"line": "C 1s", "atom": "C8", "which_is": "C in C12H31GaN3, bonded to 3 H and C", "atoms_like_it_with_itself": 1, "bond_lengths_ang": {"H": [1.09, 1.09, 1.09], "C": [1.51]}, "height_over_the_clean_face's_outermost_heavy_atom_ang": 4.2, "binding_energy_eV": {"r²SCAN": 291.15, "HSE06": 291.18, "PBEsol": 291.1}, "shifts": [{"from": "free Ga(NEt2)3's C bonded to 3 H and C", "eV": {"r²SCAN": 1.05, "HSE06": 1.06, "PBEsol": 0.98}, "initial-state_part_in_r²SCAN_eV": 1.47, "final-state_part_in_r²SCAN_eV": -0.42}], "in_r²SCAN": {"bader_charge_without_and_with_the_hole_e": [0.04, -1.11], "species'_gain_of_bader_electrons_with_the_hole": 0.08, "correction_for_the_hole's_images_already_included_eV": 2.41}}, {"line": "O 1s", "atom": "O9", "which_is": "surface O bonded to Si, and to Ga of the species", "atoms_like_it_with_itself": 1, "bond_lengths_ang": {"Si": [1.59], "species Ga": [1.84]}, "hydrogen_bonds": ["accepted from O, 2.10 Å from the H"], "height_over_the_clean_face's_outermost_heavy_atom_ang": -0.1, "binding_energy_eV": {"r²SCAN": 536.63, "HSE06": 536.59, "PBEsol": 536.69}, "shifts": [{"from": "the substrate's own line", "eV": {"r²SCAN": -1.34, "HSE06": -1.37, "PBEsol": -1.26}, "initial-state_part_in_r²SCAN_eV": -0.74, "final-state_part_in_r²SCAN_eV": -0.6}], "in_r²SCAN": {"bader_charge_without_and_with_the_hole_e": [-1.51, -0.85], "correction_for_the_hole's_images_already_included_eV": 2.16}}], "agreement_of_the_functionals": {"shifts_whose_sign_they_agree_on": 8, "shifts_whose_sign_they_disagree_on": 0, "other_shifts_within_0.1_eV_of_zero_in_one_or_more": 1, "their_mean_span": "0.08 eV, or 9% of the shifts' mean size"}, "clean_face's_top_atoms'_binding_energies_in_r²SCAN_eV": ["O bonded to H and Si, 0.3 Å deep: 538.52", "O bonded to 2 Si, 1.3 Å deep: 538.13", "O bonded to 2 Si, 1.9 Å deep: 538.04", "O bonded to 2 Si, 2.9 Å deep: 537.98"], "structure": {"about": "In Å, with z along the outward normal. The atoms with lines are numbered, and the rest of the species and the slab's nearest atoms follow.", "cell_ang": [[12.857, 0.0, 0.0], [-2.052, 12.692, 0.0], [0.0, 0.0, 25.0]], "atoms": ["Ga1 0.00 0.00 0.00", "N2 0.41 1.55 0.91", "N3 -1.79 -0.65 0.12", "C4 -2.65 0.11 1.04", "C5 2.79 -0.78 0.79", "N6 1.53 -1.41 0.29", "C7 -0.33 2.56 3.08", "C8 0.79 -2.42 2.45", "O9 0.38 0.08 -1.80", "H 1.73 -1.69 -0.67", "C 1.22 -2.66 1.02", "C 3.36 0.24 -0.18", "H 1.58 -1.97 3.05", "H 0.52 -3.37 2.92", "H -0.09 -1.77 2.49", "H 0.44 -3.17 0.46", "H 2.11 -3.30 0.99", "H 2.58 -0.31 1.75", "H 3.51 -1.59 0.95", "H 4.34 0.56 0.16", "H 3.48 -0.19 -1.18", "H 2.72 1.11 -0.27", "C -2.61 -0.30 2.51", "C -2.06 -2.10 0.13", "C -3.52 -2.48 -0.07", "H -3.29 0.31 3.09", "H -2.90 -1.35 2.64", "H -1.61 -0.17 2.93", "H -3.69 0.05 0.68", "H -2.36 1.17 0.96", "H -1.47 -2.55 -0.67", "H -1.72 -2.57 1.07", "H -4.14 -2.19 0.78", "H -3.60 -3.57 -0.17", "H -3.94 -2.03 -0.97", "C 0.60 1.59 2.34", "C 0.76 2.78 0.21", "C -0.44 3.57 -0.30", "H -0.15 3.58 2.75", "H -0.14 2.52 4.16", "H -1.37 2.32 2.90", "H 1.64 1.86 2.59", "H 0.45 0.58 2.75", "H 1.37 3.40 0.87", "H 1.40 2.56 -0.66", "H -0.12 4.48 -0.82", "H -1.11 3.85 0.52", "H -1.01 2.97 -1.01", "Si 0.56 0.94 -3.12", "H -2.50 -0.17 -1.28", "H 0.25 -1.98 -2.19", "O 0.47 -2.93 -2.13", "H -3.29 2.45 -1.69", "O 1.83 1.97 -3.05", "O 0.79 -0.12 -4.34", "O 2.95 -1.33 -3.48", "O -3.07 0.20 -2.06", "O -0.75 1.83 -3.48", "O -3.56 3.38 -1.74", "O 4.10 -2.84 -1.64", "Si 4.29 -2.17 -3.11", "O -1.94 5.18 -3.02", "O 5.54 -1.14 -3.06", "O -2.44 -1.98 -3.51", "Si -3.25 -0.57 -3.46", "O -3.58 -4.35 -3.04", "O 0.57 5.45 -3.70", "O -4.79 -0.98 -3.78", "Si -3.19 4.15 -3.13", "H 4.04 -3.81 -1.63", "O -5.18 -6.07 -1.70", "O 2.35 6.49 -2.02"]}, "run_times": ["the ground state of a slab in VASP, in PBEsol and then r²SCAN and then HSE06, with its answer to a field (158 atoms): 2,044 s on 16 vCPUs (AMD EPYC).", "a core hole of a slab in VASP, in PBEsol and then r²SCAN and then HSE06, 9 runs (158 atoms): 934 to 1,676 s each on 16 vCPUs (AMD EPYC, Intel Xeon)."]}